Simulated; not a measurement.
{"formula": "TiFe6Al", "space_group": "P4/mmm", "property": "plasma frequency and Fermi velocity", "method": {"name": "r²SCAN", "program": "The DFT code and BoltzTraP2 26.3.1", "known_error": "In our tests on 28 metals, its plasma frequencies missed the measured ones by 13% in the median and were mostly too high, most of all in the magnets Fe and FeSn, at 1.7 and 2.6 times the measured."}, "notes": ["BoltzTraP2 interpolated the bands from 196 irreducible k-points. The sums over the Fermi surface are at 300 K, without spin–orbit coupling. The plasma frequency is Drude's, unscreened. All electrons are taken to have one mean free path λ, which isn't calculated. Correlations that make electrons heavier are left out.", "These are the figures of the magnetic order that is given, and can change much with that order.", "The remaining notes are on the crystal's structure and ground state.", "r²SCAN puts the magnetic metals Cr, Fe and Co too low in energy beside many of their compounds, so one that has been made can seem unstable, most of all where that element is among its competing phases.", "r²SCAN can give a metal moments that are too large, or that the real one lacks, and can choose the wrong order."], "values": {"plasma_frequency_eV": 3.53, "rms_fermi_velocity_1e5_m_per_s": 3.79, "resistivity_times_mean_free_path_1e-16_ohm_m2": 17.1, "lowest_plasma_frequency_eV": 3.09, "highest_plasma_frequency_eV": 3.73, "resistivity_times_mean_free_path_along_best_axis_1e-16_ohm_m2": 14.9, "resistivity_times_mean_free_path_along_worst_axis_1e-16_ohm_m2": 24.4, "spin_polarisation_of_current_percent": 21}, "structure": {"cell": {"a": 3.543, "c": 7.876}, "sites": [["Ti", "1a", 0, 0, 0], ["Fe", "1c", 0.5, 0.5, 0], ["Fe", "1d", 0.5, 0.5, 0.5], ["Fe", "4i", 0, 0.5, 0.2586], ["Al", "1b", 0, 0, 0.5]], "relaxed_in": "r²SCAN", "starting_structure": "a guess, made by putting other elements into another crystal's structure, and relaxing or resizing it with learned potentials"}, "ground_state": {"method": "r²SCAN", "program": "dft", "energy_above_hull_meV_per_atom": 69, "magnetic_order": "ferrimagnetic"}, "notes_on_the_results": {"notes": ["The plasma frequency is 3.73 eV in the ab plane and 3.09 along c, with a root mean square of 3.53.", "The resistivity times λ is 14.9 × 10⁻¹⁶ Ω m² in the ab plane and 24.4 along c, with a harmonic mean of 17.1.", "The mean plasma frequency is 2.74 eV for the majority spin and 2.22 eV for the minority spin, which add in squares. In these sums the two spins have 0.11 and 0.30 states per eV and atom, with root-mean-square velocities of 5.79 and 2.77 × 10⁵ m/s. With one relaxation time, the current's spin polarisation is 21%, in favour of the majority spin."]}, "run_times": {"this_property": ["r²SCAN single point with band energies, 3 runs (8 atoms, 968 k-points, spin-polarised): from 10 s (bands at 84 k-points) to 18 s (bands at 320 k-points) on 16 vCPUs (AMD EPYC), summing to 41 s.", "BoltzTraP2, band interpolation and Boltzmann transport, 2 runs (8 atoms, 11 bands): 8 s (84 irreducible k-points) and 11 s (196 irreducible k-points) on 4 vCPUs (AMD EPYC).", "Together these used 12 vCPU-minutes."]}}